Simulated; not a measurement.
{"formula": "CeCdSn2", "space_group": "P4/mmm", "property": "electric field gradients and quadrupole couplings", "method": {"name": "r²SCAN", "program": "dft", "known_error": "In our tests on 74 crystals, none a known magnet or with a U, 83 quadrupole couplings lay typically 10% from the measured ones, but small ones can be far off, and in four salts with nearly degenerate d orbitals Fe's Mössbauer splittings were mostly 1.6 to 3 times too large."}, "notes": ["The gradients are for atoms at rest. Vzz is the tensor's principal value of largest size.", "Spin–orbit coupling is left out, which can move the gradients at and beside Ce and Sn. In our tests it moved some heavy elements' by next to nothing, and Bi's in Bi₂Se₃ by over half.", "The gradients are those of the magnetic state, whose order, uneven filling of the orbitals or slight distortion can give a site a gradient or an asymmetry that the structure's symmetry forbids. Where it makes a site's atoms differ, the largest is given.", "The remaining notes are on the crystal's structure and ground state.", "r²SCAN leaves the 4f electron of trivalent Ce at the Fermi level, which can make an insulator a metal. A partly filled 4f shell has several states in r²SCAN, and a calculation can end in one that is up to 0.1 eV per atom above the lowest.", "r²SCAN can give a metal moments that are too large, or that the real one lacks, and can choose the wrong order."], "caution": "Some of these results are doubtful; see the notes after them.", "structure": {"cell": {"a": 4.804, "c": 4.475}, "sites": [["Ce", "1a", 0, 0, 0], ["Cd", "1c", 0.5, 0.5, 0], ["Sn", "2e", 0, 0.5, 0.5]], "relaxed_in": "r²SCAN", "starting_structure": "a calculated one from the Open Quantum Materials Database"}, "values": {"sites": {"Ce": {"Vzz_1e21_V_per_m2": null}, "Cd": {"Vzz_1e21_V_per_m2": 3.44, "asymmetry": 0.05, "Vzz_axis": "along c"}, "Sn": {"Vzz_1e21_V_per_m2": 21.6, "asymmetry": 0.36}}}, "ground_state": {"method": "r²SCAN", "program": "dft", "energy_above_hull_meV_per_atom": 0, "magnetic_order": "antiferromagnetic", "kind_of_order_is_decided_in_this_method": false}, "notes_on_the_results": {"notes": ["In 10²¹ V/m², Vzz comes out as −1.97 (asymmetry 0.18) at Ce. That isn't given as a value, since the f shell may be partly filled, and this calculation can't be relied on for which of its orbitals are filled.", "At Sn, a coarser mesh of k-points may change the gradient by up to a quarter, or by 0.04 × 10²¹ V/m² where it is small.", "The remaining notes are on the crystal's structure and ground state.", "The magnetic order is undecided, since the lowest states are too close to rank with confidence."]}, "run_times": {"this_property": ["r²SCAN single point with electric field gradients, 2 runs (8 atoms, spin-polarised): 72 s (900 k-points) and 2.6 min (1,872 k-points) on 16 vCPUs (Intel Xeon)."]}}